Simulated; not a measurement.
{"material": "amorphous SiO₂/largely crystalline HfO₂ with an oxide layer of 50% Ba and 50% Li", "family": "dipole layers between amorphous silica and largely crystalline hafnia", "design": {"dopant": "Li", "codopant": "Ba", "share": 50}, "added_cations_1e14_per_cm2": {"Ba": 3.63, "Li": 3.63}, "method": "Learned potentials made this structure. NEP89 quenched the two films, and PET-MAD relaxed them, and then, with every mass set to 25 u, melted the middle of the stack at 5000 K, held it at 3200 K for 4.5 ps, cooled it to 1400 K in 9 ps and then to 100 K, and relaxed it. r²SCAN in our DFT code at 500 eV (PAW, Γ point, dipole correction) then relaxed it for up to 12 steps, towards 0.12 eV/Å. Atoms tagged 0 stayed where the potentials put them, and those tagged 2 moved as one body. The undoped stacks' and crystalline oxides' values were calculated beforehand in our DFT code, with the same PAW files. A threshold shift is the vacuum step of a blank, which is the same stack with a layer of HfO₂, less this stack's.", "check_against_measurements": {"summary": "This method missed its check against measured shifts twice. At first, against the stack with no layer, only three of La, Al, Y, Mg and Sc had the right sign, where four were asked. The blank was brought in after that, and Ti, Ta, Sr and three lanthanides were tried, the last with Y standing in for them in the melt. Differences between layers were then 0.32 V off (root mean square), where 0.25 was allowed and predicting no change gives 0.44. Against the blank, ten of the 11 shifts were too negative, and two of the three measured as positive weren't reproduced. The most negative shift was about twice the largest reported for it, and for the four new elements with negative measured shifts, differences were no better than predicting none. So the check supports a large change's direction, and not its size. Most measured doses are unknown, and two values are inferred from abstracts. The other elements, and the gap, thickness and energy, are unchecked.", "properties": {"threshold shift": {"bar": "missed, with differences between layers 0.32 V off, where 0.25 was allowed and predicting no change gives 0.44, and two of three measured positive shifts not reproduced", "least_change_taken_as_resolved": "0.75 V"}}}, "limits": "There is no silicon channel, gate metal or fixed charge, and the layer was put at the interface by hand. The potentials have no explicit long-range electrostatics. PET-MAD's energies favour large dipoles more than r²SCAN's do, so it probably exaggerates differences between layers. The slab's free faces can set its gap. The melt's height is fixed by an assumed volume for each oxide, which the added thickness mostly repeats.", "zero_of_the_shifts": "The blank only adds HfO₂ to HfO₂, which should shift nothing, yet its vacuum step lies 0.26 ± 0.05 V from that of the stack with no layer, for an unknown cause. So the zero of these shifts is unsure by about that much, and those from the blank were mostly more negative than the measured ones.", "cells": 126, "threshold_shift_V": {"mean": -1.158, "standard_error": 0.077}, "added_thickness_angstrom": {"mean": 1.985, "standard_error": 0.023}, "slab_gap_r2SCAN_plus_HSE06_opening_eV": {"mean": 4.729, "standard_error": 0.044}, "energy_per_cation_from_crystalline_oxide_eV": {"mean": -1.179, "standard_error": 0.031}, "single_cells_shifts_V": [-2.71, -2.45, -0.75, -2.52, -1.63, 0.05, -1.98, -1.8, -0.81, -1.52, -0.41, -1.52, -1.58, -0.38, -0.6, -0.37, -1.77, -1.4, -1.15, -0.05, -1.62, -1.26, 0.33, -1.53, -0.73, -0.6, -1.18, -1.59, 0.39, -0.64, -0.79, -1.54, -1.33, -1.2, -0.75, -1.97, -1.79, -2.64, -0.61, -0.1, -0.59, -2.66, -1.83, -2.37, -1.31, -1.17, -0.19, -0.83, -2.59, -1.7, -0.91, -1.21, -1.16, -0.31, -1.09, -3.35, -1.53, -2.08, -0.95, -0.74, -0.1, -2.23, -0.21, -1.71, -0.29, -1.77, 1.63, -1.69, -0.1, -0.29, 0.11, 0.07, -1.89, -2.27, -0.07, -1.25, -2.13, -1.54, -1.88, -0.09, -1.09, -1.77, -1.64, -2.65, -1.23, 0.72, -3.4, -0.58, -1.5, -0.71, -0.59, -2.54, -1.9, -0.65, -1.94, -0.82, -1.33, -0.7, -1.83, -2.51, -1.82, -0.42, 0.47, -1.3, -0.54, -0.05, 0.1, -1.14, -1.46, -1.71, -1.35, -1.23, -2.08, -0.42, -1.4, -0.66, -1.59, -1.3, -1.9, -0.36, -0.05, -0.34, -1.31, -1.01, -1.1, -0.58], "report": "Means over 126 cells, each ± its standard error. Learned potentials melted, quenched and relaxed them, and r²SCAN relaxed their middles further.\nLeft out: 2 because an atom of the melt reached an outer face.\nThreshold shift from the blank: −1.16 ± 0.08 V. Single cells scatter by 0.86 V, with quartiles of −1.75, −1.22 and −0.58 V.\nThat is a dipole of −0.42 ± 0.03 D for each added cation, counted positive where the hafnia's side is positive.\nFrom the stack with no layer, the shift would be −0.89 ± 0.08 V. The check against measurements didn't settle which zero is better.\nFormal ionic charges on the same atoms, with no electronic screening, would give −1.30 ± 0.29 V from the blank.\nIn 4 of the cells, HSE06 at fixed atoms moves the shift by −0.03 ± 0.02 V. That isn't included.\nNo measured shift was compared for Ba.\nNo measured shift was compared for Li.\nBa: effective coordination number 5.5, with Ba–O bonds of 2.71 Å. Of its oxygens, 58% also bind Si and 57% Hf. Its depths have a standard deviation of 1.6 Å.\nLi: effective coordination number 3.1, with Li–O bonds of 1.95 Å. Of its oxygens, 61% also bind Si and 49% Hf. Its depths have a standard deviation of 3.0 Å.\nAgainst the stack with no layer, Si–O–Si bridges change by −1.3 ± 0.2 a cell, and oxygens on just one Si by +2.9 ± 0.3. Against the blank, whose HfO₂ itself opens about two bridges, they change by +0.7 ± 0.2 and −1.1 ± 0.3.\nThickness added to the stack with no layer: +1.99 ± 0.02 Å. The melt was held 2.03 Å taller, by an assumed 28.0 Å³ for each added cation with its oxygen, so this thickness mostly repeats an input.\nGap of the whole slab: 4.73 ± 0.04 eV, against 5.09 in the blank. It is r²SCAN's mean of 3.79 eV, plus the 0.93 eV that HSE06 adds in 4 of the cells.\nIn r²SCAN the highest filled state lies 94% on O, with 25% in the two unmelted outer layers. In r²SCAN the lowest empty state lies 54% on O, 28% on Hf, 13% on Si, with 62% in the two unmelted outer layers. A state's shares are as our DFT code divides it among the atoms, and another division would give other shares.\nEnergy to take in a cation from BaO (space group 225, relaxed in r²SCAN in VASP) and Li₂O (space group 225, relaxed in r²SCAN in VASP): −1.18 ± 0.03 eV. It includes what the fast quench leaves in the glass.\nr²SCAN's root mean square force on the melted atoms was 0.26 eV/Å before it relaxed them. The largest force left in a cell has a median of 0.11 eV/Å, and is at most 1.18.", "run_times": ["melt and quench of 2 cells with the learned potential PET-MAD, 64 runs (158 atoms): 1,966 to 4,964 s each on 4 vCPUs (AMD EPYC, Intel Xeon).", "r²SCAN relaxation in our DFT code, 126 runs (158 atoms): 101 to 1,729 s each on 16 vCPUs (AMD EPYC, Intel Xeon).", "HSE06 single point in our DFT code, 4 runs (158 atoms): 410 to 620 s each on 16 vCPUs (AMD EPYC)."]}